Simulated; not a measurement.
{"formula": "BiMg2RhO6", "space_group": "R3", "property": "effective masses", "method": {"name": "r²SCAN without spin–orbit coupling or phonons, as the bare bands' conductivity masses, averaged over each edge's carriers at 300 K", "program": "The DFT code and BoltzTraP2 26.3.1"}, "notes": ["A carrier's mass is the harmonic mean over directions.", "The distance to the next band is the least at one k-point, among the states within 0.1 eV of the edge.", "Coordinates of k are in the reciprocal axes of the conventional cell."], "caution": "Some of these results are doubtful; see the notes after them.", "values": {"electron_mass_mₑ": 0.37, "electron_masses_by_direction_mₑ": {"in the ab plane": 0.38, "along c": 0.36}, "electron_density_of_states_mass_mₑ": 0.34, "effective_density_of_conduction_states_at_300_K_per_cm3": 5.1e+18, "conduction_bottom_at": "Γ", "distance_to_the_next_conduction_band_eV": 2.76, "hole_mass_mₑ": 3.6, "hole_masses_by_direction_mₑ": {"in the ab plane": 3.6, "along c": 3.5}, "hole_density_of_states_mass_mₑ": 8.9, "effective_density_of_valence_states_at_300_K_per_cm3": 6.7e+20, "valence_top_at": "zone-boundary point k = (0, 0.5, 1)", "distance_to_the_next_valence_band_eV": 0.19}, "structure": {"cell": {"a": 5.263, "c": 14.082}, "sites": [["Bi", "3a", 0, 0, 0], ["Mg", "3a", 0, 0, 0.207], ["Mg", "3a", 0, 0, 0.7147], ["Rh", "3a", 0, 0, 0.5099], ["O", "9b", 0.0085, 0.6958, 0.1076], ["O", "9b", 0.0519, 0.3679, 0.271]], "relaxed_in": "r²SCAN", "starting_structure": "a calculated one from the Alexandria database"}, "ground_state": {"method": "r²SCAN", "program": "dft", "energy_above_hull_meV_per_atom": 63, "magnetic_order": "none"}, "notes_on_the_results": {"notes": ["The gap of these bands, 0.14 eV, is well under HSE06's with spin–orbit coupling, 1.03, but HSE06 can overstate the gaps of such compounds, so either may be the nearer.", "The remaining notes are on the crystal's structure and ground state.", "In r²SCAN, a gap as narrow as this crystal's is often half the real one, or less."], "on_the_method": {"known_error": "We have no test on bands as narrow as its holes', whose masses depend strongly on the functional, and whose real carriers often hop as small polarons."}}, "run_times": {"this_property": ["r²SCAN single point with band energies (10 atoms, 6×6×6 k-mesh, bands at 78 k-points): 18 s on 4 vCPUs (AMD EPYC).", "r²SCAN single point with band energies, 4 runs (10 atoms, 6×6×6 k-mesh): from 5 s (bands at 320 k-points) to 14 s (bands at 299 k-points) on 16 vCPUs (AMD EPYC), summing to 42 s.", "BoltzTraP2, band interpolation and Boltzmann transport (10 atoms, 3 bands, 512 irreducible k-points): 8 s on 4 vCPUs (AMD EPYC).", "Together these used 13 vCPU-minutes."]}}